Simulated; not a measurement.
{"guest": "Pd", "face": "W(110)", "about": "Pd in place of W, from the face inwards. That bears on whether it gathers at the face of a growing film of W, or is buried in it.", "method": "Plane-wave PAW DFT in VASP 6.6.1, with its usual datasets at 450 eV. rev-vdW-DF2 made the structures, from the proposals of the learned potential PET-MAD. RPBE, BEEF-vdW and r²SCAN+rVV10 are single points on those, with all lengths scaled to each one's own lattice. The face is an ideal one, in a small cell with no other defect, and energies are electronic unless they say otherwise. The slab is W48, 11.1 Å thick with its lowest 16 atoms held, in a cell of 0.57 nm² by 24.7 Å. Its k-mesh is 3×3 for structures and 5×5 for energies, which are extrapolated from a Gaussian smearing of 0.2 eV, and have a dipole correction. The slab's runs have no spin, and each state was tested for a magnet from one start in rev-vdW-DF2. Against rev-vdW-DF2's, lengths are +0.8% in RPBE, +0.5% in BEEF-vdW, -0.1% in r²SCAN+rVV10. The guest is counted from solid Pd, and the atom that it replaces from solid W.", "search": "One W atom was replaced in each of 3 of its planes. At each site, PET-MAD relaxed 32 starts up to 1.5 Å off the site, and DFT the lowest one or two that stayed within 2.4 Å of it and left the other atoms on theirs. Any structure in which whole planes of the film had slid was set aside, even if lower, since these values are for the unfaulted film. The guest may be lower between the atoms, on top of the face, or where a neighbour has filled the site, none of which is sought here, and nor is any barrier.", "known_errors": ["Our check against measurements, mostly quoted ones, had only lone atoms in pure metals, with no halogen and only two on a lattice site. It added the interstitials' zero-point energies. For the deepest H's energy against the enthalpy of solution in the bulk, in 14 cases (H), rev-vdW-DF2 was off by a mean 0.11 eV (24% of their mean size), and by 21% in the changes between them, which met our mark. The first figure is 42% in RPBE, 52% in BEEF-vdW and 23% in r²SCAN+rVV10. For the face's state against the deepest, beside the enthalpy of segregation, in 15 cases (C, S, Si and H), rev-vdW-DF2 was off by a mean 0.29 eV (23% of their mean size), and by 56% in the changes between them, which missed our mark. The first figure is 25% in RPBE, 25% in BEEF-vdW and 30% in r²SCAN+rVV10. Those on a lattice site were off by 0.70 eV (50%) and 0.75 eV (79%), against measurements that we had marked beforehand as weak.", "In random samples, the differences between a case's states and tops moved by a mean 0.01 eV (1% of their mean size) and at most 0.10 eV, in 174 cases, with two more k-points each way in rev-vdW-DF2. Lone atoms' formation energies then moved by a mean 0.01 eV (1% of their mean size) and at most 0.14 eV, in 171 cases. The Bader charges' grid wasn't tested.", "Our DFT code, a second code with its own datasets, differed on the energies between states and tops by a mean 0.02 eV (1% of their mean size) and at most 0.14 eV, in 122 cases, and in r²SCAN+rVV10 by a mean 0.02 eV (1% of their mean size) and at most 0.15 eV, in 122 cases. It didn't repeat the formation energies.", "On lattice sites, a larger slab moved those differences in rev-vdW-DF2 by a mean 0.11 eV (13% of their mean size) and at most 0.53 eV, in 18 cases, and the formation energies by a mean 0.09 eV (5% of their mean size) and at most 0.59 eV, in 20 cases.", "Between the atoms, a larger slab moved those differences in rev-vdW-DF2 by a mean 0.08 eV (4% of their mean size) and at most 0.37 eV, in 9 cases, and the formation energies by a mean 0.05 eV (4% of their mean size) and at most 0.20 eV, in 9 cases.", "With three times the starts, on the same potential, 1 of 119 states and 1 of 15 tops were new or over 0.05 eV lower."], "sites": [{"site_under_the_outermost_atoms_Å": 0.0, "the_guest_lies": "in the site", "formation_energy_eV": {"rev-vdW-DF2": -0.32, "RPBE": -0.31, "BEEF-vdW": -0.3, "r²SCAN+rVV10": -0.19, "range": "0.13 eV, 46% of their mean size", "signs": "agree"}, "energy_over_that_at_4.4_Å_eV": {"rev-vdW-DF2": -1.52, "RPBE": -1.56, "BEEF-vdW": -1.64, "r²SCAN+rVV10": -1.59, "range": "0.12 eV, 8% of their mean size", "signs": "agree"}, "in_rev-vdW-DF2": {"move_off_the_site_Å": 0.06, "height_over_the_clean_face's_outermost_atoms_Å": 0.06, "nearest_neighbours_Å": {"W": [2.75, 2.75, 2.81, 2.82, 2.82, 2.82, 3.13, 3.13, 3.16, 3.16]}, "bader_charge_e": -0.71, "largest_move_of_a_film_atom_Å": 0.07, "it_and_its_neighbours_Å": "Pd 0.00 0.00 0.06; W -1.31 0.92 -2.19; W 1.31 -0.92 -2.19; W 0.01 2.81 -0.01; W -2.65 -0.95 -0.01; W 2.65 0.95 -0.01; W -0.01 -2.82 -0.01; W 1.28 1.81 -2.15; W -1.28 -1.81 -2.15; W -2.58 1.82 -0.01; W 2.58 -1.83 -0.01"}}, {"site_under_the_outermost_atoms_Å": 2.2, "the_guest_lies": "in the site", "formation_energy_eV": {"rev-vdW-DF2": 1.12, "RPBE": 1.19, "BEEF-vdW": 1.26, "r²SCAN+rVV10": 1.33, "range": "0.21 eV, 17% of their mean size", "signs": "agree"}, "energy_over_that_at_4.4_Å_eV": {"rev-vdW-DF2": -0.08, "RPBE": -0.06, "BEEF-vdW": -0.08, "r²SCAN+rVV10": -0.07, "range": "0.02 eV, of values near zero", "signs": "agree"}, "in_rev-vdW-DF2": {"move_off_the_site_Å": 0.08, "height_over_the_clean_face's_outermost_atoms_Å": -2.24, "nearest_neighbours_Å": {"W": [2.73, 2.73, 2.76, 2.76, 2.76, 2.76, 2.83, 2.83, 3.09, 3.1, 3.11, 3.11, 3.12, 3.12]}, "bader_charge_e": -0.69, "largest_move_of_a_film_atom_Å": 0.09, "it_and_its_neighbours_Å": "Pd 0.00 0.00 -2.24; W -1.31 0.93 -4.45; W 1.31 -0.93 -4.45; W 0.00 2.76 -2.15; W 2.60 0.92 -2.15; W -2.60 -0.93 -2.15; W 0.00 -2.76 -2.15; W -1.36 0.96 0.04; W 1.36 -0.96 0.04; W 1.28 1.81 -4.40; W -1.28 -1.81 -4.40; W 1.27 1.80 -0.05; W -1.27 -1.80 -0.05; W -2.55 1.80 -2.17; W 2.55 -1.80 -2.17"}}, {"site_under_the_outermost_atoms_Å": 4.4, "the_guest_lies": "in the site", "formation_energy_eV": {"rev-vdW-DF2": 1.2, "RPBE": 1.25, "BEEF-vdW": 1.34, "r²SCAN+rVV10": 1.4, "range": "0.20 eV, 15% of their mean size", "signs": "agree"}, "in_rev-vdW-DF2": {"move_off_the_site_Å": 0.02, "height_over_the_clean_face's_outermost_atoms_Å": -4.44, "nearest_neighbours_Å": {"W": [2.76, 2.76, 2.78, 2.78, 2.78, 2.78, 2.8, 2.8, 3.12, 3.12, 3.13, 3.13, 3.16, 3.16]}, "bader_charge_e": -0.72, "largest_move_of_a_film_atom_Å": 0.04, "it_and_its_neighbours_Å": "Pd 0.00 0.00 -4.44; W 1.31 -0.93 -6.68; W -1.31 0.93 -6.68; W 2.62 0.93 -4.42; W 0.00 2.78 -4.42; W 0.00 -2.78 -4.42; W -2.62 -0.93 -4.42; W 1.31 -0.92 -2.15; W -1.31 0.92 -2.15; W 1.28 1.81 -6.64; W -1.28 -1.81 -6.64; W 2.56 -1.81 -4.43; W -2.56 1.81 -4.43; W 1.28 1.81 -2.20; W -1.28 -1.81 -2.20"}}], "run_times": ["rev-vdW-DF2 single points on a crystal at several volumes in VASP, 2 runs (1 atoms): 374 to 403 s each on 16 vCPUs (AMD EPYC).", "RPBE single points on a crystal at several volumes in VASP, 2 runs (1 atoms): 21 to 25 s each on 16 vCPUs (AMD EPYC).", "BEEF-vdW single points on a crystal at several volumes in VASP, 2 runs (1 atoms): 225 to 228 s each on 16 vCPUs (Intel Xeon).", "r²SCAN+rVV10 single points on a crystal at several volumes in VASP, 2 runs (1 atoms): 84 to 94 s each on 16 vCPUs (AMD EPYC).", "a search with the learned potential PET-MAD, 4 runs (48 atoms): 30 to 57 s each on 16 vCPUs (AMD EPYC).", "rev-vdW-DF2 relaxation of a slab in VASP, with the learned potential PET-MAD choosing the steps, 5 runs (48 atoms): 619 to 806 s each on 16 vCPUs (AMD EPYC, Intel Xeon).", "rev-vdW-DF2 single point on a slab in VASP, with Bader's charges by critic2, 4 runs (48 atoms): 610 to 1,042 s each on 16 vCPUs (AMD EPYC, Intel Xeon).", "RPBE, BEEF-vdW and r²SCAN+rVV10 single points on a slab in VASP, 4 runs (48 atoms): 2,260 to 3,427 s each on 16 vCPUs (AMD EPYC, Intel Xeon).", "rev-vdW-DF2 test for spin in VASP, 4 runs (48 atoms): 1,117 to 8,026 s each on 16 vCPUs (AMD EPYC, Intel Xeon)."]}